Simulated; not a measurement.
{"formula": "Sb2Se3", "space_group": "Pnma", "property": "a dopant's or impurity's charge states, levels and formation energy", "of": {"defect": "interstitial Cl"}, "series": ["Guests between the atoms in Sb2Se3 (Pnma)", "Cl between the atoms in different crystals"], "results": {"r²SCAN+rVV10": {"method": {"name": "r²SCAN+rVV10 supercell at one k-point, searched from several starting structures in PBEsol, corrected for its size, and set against HSE06's band edges, with the energies of the states that are stable or nearly so from a larger supercell of 120 atoms at four k-points", "program": "VASP 6.6.1 for the supercells and the alignment of the band edges, and our DFT code for the host's permittivities, gap in HSE06 and competing phases, with our own scripts for the search, the relaxations and the size correction", "known_error": "As it's run here, against 10 measured levels of interstitials (all in Si or Ge), this method was 0.08 eV off on average, or 7% of the gap (18% at worst), where guessing mid-gap is 27% off. Any that it didn't find in the gap (2) count as at its edge. That passed our mark. The tests of the method as it's run here weren't blind: the calculation, and our rules for which values count, were refined after results on those cases had been seen, though nothing was fitted to them. Formation energies were checked only for 8 interstitial 3d metals in Si, and were 0.43 eV (16%) from measured ones on average, and mostly too low.", "formation_energies": "They are VASP's, all lowered by 0.01 eV, which is our DFT code's difference from it on single points at a charge of −1, each with its own elements. That is because VASP's PAW files here are lighter."}, "values": {"host_band_gap_in_HSE06_eV": 1.41, "stable_charges": [3, 1, -1], "further_charges_may_be_stable": true, "transition_levels": [{"charges": "+3/+1", "above_valence_band_eV": 0.37, "below_conduction_band_eV": 1.04}, {"charges": "+1/-1", "above_valence_band_eV": 0.66, "below_conduction_band_eV": 0.75}], "formation_energy_with_fermi_level_at_valence_band_top_eV": {"+3": -0.22, "+2": 0.41, "+1": 0.52, "-1": 1.83}, "formation_energy_with_fermi_level_in_mid_gap_eV": 1.13, "growth_for_these_energies": {"favours_the_defect": "most", "chemical_potentials_from_elements_at_0_K_eV": {"Cl": -1.25}, "in_equilibrium_with": ["solid SbSe₂ (structure by analogy)", "solid SbSeCl (structure by analogy)"]}}, "bader_charges": {"method": "Bader's partition of r²SCAN+rVV10's density in our DFT code, on VASP's structures and spins, in units of e. They are usually much smaller than formal charges.", "by_the_cell's_charge": {"+3": {"guest": -0.61, "nearest_neighbours": [{"element": "Sb", "count": 1, "mean_charge": 1.18, "in_the_perfect_crystal": 1.01}, {"element": "Se", "count": 1, "mean_charge": 0.02, "in_the_perfect_crystal": -0.68}]}, "+1": {"guest": -0.64, "nearest_neighbours": [{"element": "Sb", "count": 2, "mean_charge": 1.1, "in_the_perfect_crystal": 1.01}, {"element": "Se", "count": 1, "mean_charge": -0.31, "in_the_perfect_crystal": -0.68}]}, "−1": {"guest": -0.66, "nearest_neighbours": [{"element": "Sb", "count": 3, "mean_charge": 1.07, "in_the_perfect_crystal": 1.01}, {"element": "Se", "count": 6, "mean_charge": -0.64, "in_the_perfect_crystal": -0.67}]}}}, "second_code": {"method": "Our DFT code repeated the stable states in r²SCAN+rVV10 as single points on VASP's structures and spins, with its own PAW files and its own energies of the elements. It then searched each for a lower electronic state, with the spin free and the atoms held. The structures, the band edges, any change in a larger supercell and any hydrogen-like estimate are taken from the first calculation, so those aren't checked.", "levels_above_valence_band": {"(+3/+1)": {"VASP_eV": 0.37, "dft_eV": 0.38, "difference_as_percent_of_the_gap": 0.6}, "(+1/−1)": {"VASP_eV": 0.66, "dft_eV": 0.67, "difference_as_percent_of_the_gap": 0.6}}, "formation_energy_from_the_elements_in_mid_gap": {"VASP_eV": -0.11, "dft_eV": -0.12, "difference_as_percent": -9.6}, "search_by_charge": {"+3": "It found no state more than 0.05 eV lower.", "+1": "It found no state more than 0.05 eV lower.", "−1": "It found no state more than 0.05 eV lower."}}}, "HSE06": {"method": {"name": "HSE06 supercell at one k-point, with the atoms relaxed from where r²SCAN+rVV10 left them after a search in PBEsol, and corrected for its size, with r²SCAN+rVV10's changes of energy in a larger supercell of 120 atoms at four k-points", "program": "Our DFT code, after the semilocal runs in VASP 6.6.1, with our own scripts for the search, the relaxations and the size correction", "known_error": "As it's run here, against 9 measured levels of interstitials (all in Si or Ge), this method was 0.13 eV off on average, or 12% of the gap (28% at worst), where guessing mid-gap is 26% off. Any that it didn't find in the gap (2) count as at its edge. That missed our pass mark, since it lacked over a fifth of the levels. It gave no value for 1 more. The tests of the method as it's run here weren't blind: the calculation, and our rules for which values count, were refined after results on those cases had been seen, though nothing was fitted to them."}, "values": {"host_band_gap_eV": 1.44, "stable_charges": [3, 1, -1], "further_charges_may_be_stable": true, "transition_levels": [{"charges": "+3/+1", "above_valence_band_eV": 0.38, "below_conduction_band_eV": 1.06}, {"charges": "+1/-1", "above_valence_band_eV": 0.76, "below_conduction_band_eV": 0.68}]}}, "DD-RSH-CAM": {"method": {"name": "DD-RSH-CAM supercell at one k-point, with the atoms relaxed from where r²SCAN+rVV10 left them after a search in PBEsol, and corrected for its size, with r²SCAN+rVV10's changes of energy in a larger supercell of 120 atoms at four k-points", "program": "Our DFT code, after the semilocal runs in VASP 6.6.1, with our own scripts for the search, the relaxations and the size correction", "known_error": "As it's run here, against 9 measured levels of interstitials (all in Si or Ge), this method was 0.23 eV off on average, or 20% of the gap (54% at worst), and mostly too high, where guessing mid-gap is 26% off. Any that it didn't find in the gap (2) count as at its edge. That missed our pass mark, since it lacked over a fifth of the levels. It gave no value for 1 more. The tests of the method as it's run here weren't blind: the calculation, and our rules for which values count, were refined after results on those cases had been seen, though nothing was fitted to them."}, "values": {"host_band_gap_eV": 1.37, "stable_charges": [3, 1, -1], "further_charges_may_be_stable": true, "transition_levels": [{"charges": "+3/+1", "above_valence_band_eV": 0.37, "below_conduction_band_eV": 1.0}, {"charges": "+1/-1", "above_valence_band_eV": 0.7, "below_conduction_band_eV": 0.67}]}}}, "agreement": "The functionals r²SCAN+rVV10, HSE06 and DD-RSH-CAM agree that this defect can turn positive (a donor level) or negative (an acceptor level), and that it is stable at a charge of +3, +1 and −1. A level counts here however deep it is, and needn't dope the crystal. Further charges may be stable in each. Of the levels that can be compared, (+1/−1) differs most: r²SCAN+rVV10, HSE06 and DD-RSH-CAM put it 47%, 53% and 51% of the way up their gaps, and differ by 6% of the gap. These results aren't independent: the hybrids start from r²SCAN+rVV10's structures and spins, or from each other's, and try no other charge, and r²SCAN+rVV10 takes HSE06's band edges.", "formation_energy_from_the_elements_in_mid_gap": {"about": "The guest comes from its element at 0 K, and any atom that it replaces returns to its own, so no compound limits their chemical potentials. The Fermi level is in the middle of HSE06's gap, and each method has its own lowest charge there. The elements have r²SCAN's structures and magnetic orders in each method, but for weak moments and moves worth under 0.05 eV, and any change that r²SCAN found in a larger supercell is added in each. Unless it's noted otherwise, the r²SCAN and rev-vdW-DF2 values are VASP's, shifted by our DFT code's difference from it on single points in r²SCAN. The HSE06 value comes from the same code and supercells as its levels, with no dispersion forces. The rev-vdW-DF2 value comes from single points in VASP on r²SCAN's structures and spins, at each charge within 0.5 eV of the lowest in r²SCAN. HSE06's and rev-vdW-DF2's formation energies haven't been checked against measurements. The charge in mid-gap is −1 in r²SCAN+rVV10, +1 in HSE06, −1 in rev-vdW-DF2.", "r²SCAN+rVV10": {"program": "VASP, shifted towards our DFT code", "charge": -1, "energy_eV": -0.12}, "HSE06": {"program": "our DFT code", "charge": 1, "energy_eV": 0.23, "by_charge_with_fermi_level_at_valence_band_top_eV": {"+3": -1.25, "+1": -0.49, "−1": 1.04}}, "rev-vdW-DF2": {"program": "VASP, shifted towards our DFT code", "charge": -1, "energy_eV": -0.18}, "agreement": {"on_the_sign": "they disagree", "spread_eV": 0.41, "spread_as_percent_of_the_mean_size": 232}}, "explaining_quantities": {"about": "These are for the first supercell, and the charges that came out stable, except those whose energy is only an estimate. Each functional relaxes from the last one's structure, and stops once it's predicted to gain under 8 meV more (16 in r²SCAN, after its first step), so distances may be a few hundredths of an Å off its own minimum, or still the last one's. One k-point can split bonds that should be equal, by as much as 6% for a soft centre in a narrow gap, and so a splitting of that size doesn't show a real distortion. A guest's move off its site may be false too. Orbitals are Kohn–Sham ones at the supercell's one k-point, which misses the band edges, and count from that functional's own valence-band top with no correction for the cell's charge, so they aren't transition levels. The nearest atoms needn't all be bonded.", "host_band_edges_on_r²SCAN+rVV10's_structure_with_the_mean_potentials_aligned": {"r²SCAN+rVV10": {"valence_band_top_eV": 0.0, "conduction_band_bottom_eV": 1.09}, "HSE06": {"valence_band_top_eV": -0.21, "conduction_band_bottom_eV": 1.21}}, "host_static_permittivity_in_r²SCAN_principal_values": [12.8, 101.4, 108.6], "r²SCAN+rVV10": {"moments_and_shares": "within VASP's atomic spheres", "by_charge": {"+3": {"nearest_atoms_Å": {"Sb": [2.58, 3.33, 3.34], "Se": [2.94]}, "largest_move_of_a_host_atom_Å": 2.45, "the_cell's_moment_μB": 0, "highest_filled_orbital": {"eV": 0.01, "percent_on_the_guest": 0}, "lowest_empty_orbital": {"eV": 1.03, "percent_on_the_guest": 1}}, "+1": {"nearest_atoms_Å": {"Sb": [2.59, 3.15], "Se": [3.14, 3.33]}, "largest_move_of_a_host_atom_Å": 2.71, "the_cell's_moment_μB": 0, "highest_filled_orbital": {"eV": -0.01, "percent_on_the_guest": 0}, "lowest_empty_orbital": {"eV": 1.3, "percent_on_the_guest": 1}}, "-1": {"nearest_atoms_Å": {"Sb": [2.81, 2.84, 2.91], "Se": [3.05, 3.07, 3.07, 3.09, 3.11, 3.38]}, "largest_move_of_a_host_atom_Å": 0.26, "the_cell's_moment_μB": 0, "highest_filled_orbital": {"eV": -0.08, "percent_on_the_guest": 3}, "lowest_empty_orbital": {"eV": 1.32, "percent_on_the_guest": 0}}}}, "HSE06": {"moments_and_shares": "Hirshfeld's and Voronoi's, in our DFT code", "by_charge": {"+3": {"nearest_atoms_Å": {"Sb": [2.54, 3.37, 3.39], "Se": [2.97]}, "largest_move_of_a_host_atom_Å": 2.47, "the_cell's_moment_μB": 0, "highest_filled_orbital": {"eV": 0.02, "percent_on_the_guest": 0}, "lowest_empty_orbital": {"eV": 1.56, "percent_on_the_guest": 3}}, "+1": {"nearest_atoms_Å": {"Sb": [2.56, 3.18], "Se": [3.11, 3.35]}, "largest_move_of_a_host_atom_Å": 2.7, "the_cell's_moment_μB": 0, "highest_filled_orbital": {"eV": 0.0, "percent_on_the_guest": 0}, "lowest_empty_orbital": {"eV": 1.76, "percent_on_the_guest": 1}}, "-1": {"nearest_atoms_Å": {"Sb": [2.83, 2.86, 2.9], "Se": [3.04, 3.06, 3.07, 3.09, 3.12, 3.38]}, "largest_move_of_a_host_atom_Å": 0.24, "the_cell's_moment_μB": 0, "highest_filled_orbital": {"eV": -0.09, "percent_on_the_guest": 2}, "lowest_empty_orbital": {"eV": 1.79, "percent_on_the_guest": 0}}}}, "DD-RSH-CAM": {"moments_and_shares": "Hirshfeld's and Voronoi's, in our DFT code", "by_charge": {"+3": {"nearest_atoms_Å": {"Sb": [2.54, 3.36, 3.37], "Se": [2.96]}, "largest_move_of_a_host_atom_Å": 2.47, "the_cell's_moment_μB": 0, "highest_filled_orbital": {"eV": 0.01, "percent_on_the_guest": 0}, "lowest_empty_orbital": {"eV": 1.47, "percent_on_the_guest": 3}}, "+1": {"nearest_atoms_Å": {"Sb": [2.56, 3.16], "Se": [3.12, 3.34]}, "largest_move_of_a_host_atom_Å": 2.71, "the_cell's_moment_μB": 0, "highest_filled_orbital": {"eV": -0.01, "percent_on_the_guest": 0}, "lowest_empty_orbital": {"eV": 1.67, "percent_on_the_guest": 1}}, "-1": {"nearest_atoms_Å": {"Sb": [2.82, 2.84, 2.91], "Se": [3.04, 3.06, 3.06, 3.08, 3.11, 3.38]}, "largest_move_of_a_host_atom_Å": 0.24, "the_cell's_moment_μB": 0, "highest_filled_orbital": {"eV": -0.1, "percent_on_the_guest": 2}, "lowest_empty_orbital": {"eV": 1.69, "percent_on_the_guest": 0}}}}}, "structure": {"host": {"relaxed_in": "r²SCAN+rVV10", "relaxed_by": "our DFT code", "cell": {"a": 12.011, "b": 3.989, "c": 11.609}, "sites": [["Sb", "4c", 0.0304, 0.25, 0.171], ["Sb", "4c", 0.3552, 0.25, 0.9615], ["Se", "4c", 0.0531, 0.25, 0.6286], ["Se", "4c", 0.2104, 0.25, 0.3061], ["Se", "4c", 0.3721, 0.25, 0.5542]], "starting_structure": "a measured one from the Crystallography Open Database"}, "defect_in_r²SCAN+rVV10": {"supercell_vectors_Å": [[0.0, 0.0, -11.609], [0.0, -11.966, 0.0], [-12.011, 0.0, 0.0]], "the_16_nearest_atoms_from_the_guest_by_charge_Å": {"+3": [["Sb", -1.33, -1.61, -1.51], ["Se", -0.36, 2.88, 0.43], ["Sb", -1.79, 0.33, 2.78], ["Sb", 2.75, -1.54, 1.11], ["Se", 0.92, -1.49, -2.96], ["Se", 1.92, 0.45, 2.9], ["Se", -0.13, -3.51, -0.1], ["Se", -3.08, -1.51, 1.27], ["Sb", -1.75, 2.39, -2.17], ["Sb", 2.78, 2.46, 1.18], ["Se", 0.77, 2.43, -2.96], ["Se", -2.69, 2.55, 1.27], ["Se", 3.85, 0.46, -0.81], ["Se", -2.25, 0.39, -3.87], ["Sb", -1.85, -3.52, 2.41], ["Sb", 0.21, 0.47, -4.89]], "+1": [["Sb", -1.39, 1.63, 1.46], ["Se", -2.83, -1.26, -0.5], ["Sb", 2.52, 1.54, -1.08], ["Se", 1.64, -0.42, -2.87], ["Sb", -1.9, -0.12, -2.8], ["Se", 0.78, 1.53, 2.93], ["Sb", 2.35, -2.44, -1.02], ["Se", -0.26, 3.58, 0.01], ["Sb", -1.67, -2.71, 1.74], ["Se", 3.51, -0.41, 0.91], ["Se", 0.68, -2.39, 2.84], ["Se", -3.18, 1.72, -1.4], ["Se", -0.46, -4.41, -0.01], ["Se", -2.43, -0.46, 3.7], ["Sb", -0.03, -0.5, 4.74], ["Se", 1.62, 3.55, -2.88]], "-1": [["Sb", 2.0, -1.96, -0.31], ["Sb", 1.96, 2.03, -0.3], ["Sb", -2.74, -0.02, 0.97], ["Se", 0.15, 2.09, 2.22], ["Se", -2.13, 2.09, -0.75], ["Se", 0.14, -2.14, 2.2], ["Se", -2.13, -2.11, -0.75], ["Se", 1.08, -0.03, -2.91], ["Se", 3.23, 0.04, 0.99], ["Sb", 1.24, -0.03, 3.56], ["Se", -2.96, -0.05, -3.55], ["Se", 0.96, 3.94, -2.72], ["Se", 0.96, -3.95, -2.73], ["Sb", -2.76, 4.0, 1.08], ["Sb", -2.76, -4.03, 1.08], ["Se", 4.15, 1.96, -1.99]]}}}, "notes": {"on all the methods": ["Charges from +3 to −1 were calculated, in a supercell of 60 atoms whose images lie 11.6 Å apart. There, at one mean-value k-point, away from Γ, VASP relaxed 153 defect structures with PBEsol, and then, with r²SCAN+rVV10, the best at each charge that the defect held. A relaxation stops, often at its first step in the second functional, once it is predicted to gain under 4 meV more in the first or 8 meV in the second (16 after its first step), and that gain is counted. One that runs out of steps may have up to 50 meV left. The size correction (after Kumagai and Oba) uses a static permittivity of 13 to 109 by axis. Of the structures in PBEsol, 96 began from random places, at charges of +3, +2, +1 and −1, and 28 of these came to no usable end. An earlier best structure at each such charge was also relaxed further in PBEsol, towards a tolerance of 0.2 meV. Where PBEsol left other forms near the best there, the lowest few were relaxed in r²SCAN+rVV10 too. Last, seven in PBEsol began from the best structure of a nearby charge, which led to a lower state at a charge of +1. That stage, with its finds carried to nearby charges, lowered the first supercell's own state by 0.23 eV at +1. Since the first supercell's size can decide between close structures, two more of them, at a charge of +3, were relaxed in r²SCAN+rVV10 in a larger one too. So were two that came of relaxing a winner's structure at a nearby charge in the first supercell, at charges of +2 and +1. For the charge +3 such a structure lies 0.37 eV (26% of HSE06's gap) below the earlier choice there, and 0.09 eV above it in the first supercell. It takes that one's place in both cells. A structure that was replaced didn't go on to the hybrids, in which it could be the lower.", "Only its likeliest places and some random ones were calculated, so a lower one may have been missed.", "A guest that takes a host atom's site, and leaves that atom between the others, can count as this defect too, but the search often misses such forms. The values aren't compared with those of the two as separate defects, which may cost less.", "At a charge of +3 and +1 it has in effect taken one Se's site in the first supercell, so the atom without a site is the host's.", "Only the nearest neighbours are listed, so longer bonds may be left out.", "Every value leaves out spin–orbit coupling, which in r²SCAN+rVV10 narrows the host's gap by 0.09 eV (8%).", "The host was relaxed with its symmetry kept. On a coarser k-mesh that both codes took, VASP's gap with the supercell's PAW files differs from our DFT code's in HSE06 by −0.030 eV (−2.1%), and in DD-RSH-CAM by −0.054 eV (−4.0%). The conduction-band bottom is set by our DFT code's gap, so depths below it from VASP's cells would change by as much against VASP's own.", "DD-RSH-CAM's share of exact exchange comes from the electronic permittivity in r²SCAN, and wasn't made self-consistent. Fitted to the screening in the random-phase approximation on r²SCAN's bands, its inverse range is 1.19 Å⁻¹.", "The search can still miss a lower structure. In 91 settled defects of a random sample, twelve further random starting structures at each charge that they held lowered the least energy at some Fermi level by over 0.1 eV in 11, in r²SCAN's first supercell. The median of those falls was 0.4 eV (17% of the gap), and the largest 1.9 eV. Counting unstable charges too, 27 of 424 states fell by over 0.1 eV. This record's search had one more round than was tested there, and how often that still misses a structure wasn't measured.", "At a charge of +1, the search's last stage replaced its earlier state, for a gain of under 0.5 eV. That earlier state could still be the lower in a larger supercell or a hybrid.", "To scale any error here, 0.1 eV is 7.1% of this crystal's gap in HSE06. The tests and other runs of ours that the methods' notes cite mostly used earlier builds of the programs."], "on r²SCAN+rVV10": ["Aligned by the mean electrostatic potential, HSE06's valence-band top lies 0.21 eV below r²SCAN+rVV10's, and its conduction-band bottom 0.12 eV above r²SCAN+rVV10's, whose gap is 1.09 eV with the supercell's settings. Unless it is said below, a deep level stays put while those edges move, so its depth changes by that edge's shift.", "With r²SCAN+rVV10, VASP also relaxed the states that are stable or nearly so in a larger supercell, of 120 atoms whose images lie 16.7 Å apart, and corrected them likewise. That changed their energies by −0.16 eV at +3, −0.10 eV at +2, −0.07 eV at +1 and +0.07 eV at −1. In that cell they and the perfect crystal were last relaxed with four k-points in place of one, which by itself changed their energies by up to 0.02 eV, except that a state with a trapped or a widely spread carrier kept one, and takes that change from a state without it. The results include those changes, while the structures are the first cell's. Any other charge takes the change of the nearest one that was repeated, or of that one's earlier structure where the larger cell chose another. Counting from the valence-band top, and with the structures that the larger cell chose, the first cell alone gave (+3/+1) at 0.32 eV; (+1/−1) at 0.59 eV.", "The level (+3/+1) takes more than one electron at once (negative U), and there the charge +2 lies 0.26 eV higher. The level (+1/−1) takes more than one electron at once (negative U), and there the charge 0 lies 0.66 eV higher by a hydrogen-like estimate.", "At a charge of −1, it has 3 Sb at 2.81 to 2.91 Å and 6 Se at 3.05 to 3.38 Å. At a charge of +1, it has 2 Sb at 2.59 to 3.15 Å and 1 Se at 3.14 Å, and one Se atom has moved 2.7 Å away from it, and two Se have formed a bond of 2.33 Å. At a charge of +3, it has 1 Sb at 2.58 Å and 1 Se at 2.94 Å, and one Se atom has moved 2.4 Å away from it, and two Se have formed a bond of 2.32 Å.", "From its element at 0 K, whatever else that would form, it costs 1.25 eV less.", "The search stops at a charge of +3, though the defect may have more electrons to lose. So a level may be missing, and the formation energy too high where the Fermi level is low.", "Cl₂ is taken as no richer than at 1000 K and 1 bar, and all else is at 0 K. With the Fermi level less than 0.07 eV above the valence-band top its energy is below zero, so it would form until it had pushed the Fermi level back.", "The supercell's shape and volume were held, and the strain around this Cl reaches its images, so the formation energies may be too high or too low.", "The chemical potentials rest on energies at 0 K in r²SCAN+rVV10, by our DFT code, of the elements, the host and any competing phases, each relaxed within its symmetry and searched for lower magnetic states in small cells. Those phases were picked from lists of known and predicted crystals by earlier calculations and learned potentials' estimates, so one may have been missed. Unmeasured cells that seem to be only the host with a little of the guest weren't counted.", "The potentials depend on a compound of which our lists have no measured structure. If it isn't really so stable, the defect would usually cost less."], "on HSE06": ["Our DFT code then relaxed the perfect cell and four of the defect's structures in HSE06, on the same lattice but without dispersion forces. The perfect cell's atoms moved by up to 0.03 Å, which gained 0.14 eV, and the defect's structures were given the same moves beforehand. The valence-band top and the gap of 1.44 eV are HSE06's by our DFT code for the crystal's own cell, whose atoms were relaxed likewise, but on a k-mesh and with its symmetry kept. That widened the gap by 0.03 eV.", "At each structure's end our DFT code searched for a lower electronic state, with the net spin free. The atoms were held in that search, so it can miss a state that is lower only once they have moved. For the states that count it found none more than 0.03 eV lower.", "With r²SCAN+rVV10, VASP also relaxed the states that are stable or nearly so in a larger supercell, of 120 atoms whose images lie 16.7 Å apart, and corrected them likewise. That changed their energies by −0.16 eV at +3, −0.10 eV at +2, −0.07 eV at +1 and +0.07 eV at −1. In that cell they and the perfect crystal were last relaxed with four k-points in place of one, which by itself changed their energies by up to 0.02 eV, except that a state with a trapped or a widely spread carrier kept one, and takes that change from a state without it. HSE06 wasn't run in that cell, and its energies at those charges are given the same changes. Any other charge takes the change of the nearest one that was repeated, or of that one's earlier structure where the larger cell chose another.", "As the Fermi level rises through the gap, the defect's charge goes from +3 to +1, then −1. (+3/+1) lies 0.38 eV above the valence-band top and 1.06 eV below the conduction-band bottom. It takes more than one electron at once (negative U), and there the charge +2 lies 0.14 eV higher. (+1/−1) lies 0.76 eV above the valence-band top and 0.68 eV below the conduction-band bottom. It takes more than one electron at once (negative U), and there the charge 0 lies 0.68 eV higher by a hydrogen-like estimate.", "Counting from the valence-band top, the study from r²SCAN+rVV10's energies, in HSE06's gap of 1.41 eV on r²SCAN's structure, has (+3/+1) at 0.37 eV; (+1/−1) at 0.66 eV.", "At a charge of −1, it has 3 Sb at 2.83 to 2.90 Å and 6 Se at 3.04 to 3.38 Å. At a charge of +1, it has 1 Sb at 2.56 Å and 1 Se at 3.11 Å, and one Se atom has moved 2.7 Å away from it, and two Se have formed a bond of 2.30 Å. At a charge of +3, it has 1 Sb at 2.54 Å and 1 Se at 2.97 Å, and one Se atom has moved 2.5 Å away from it, and two Se have formed a bond of 2.31 Å.", "The defect's own relaxation in HSE06 gained 0.05 eV at +3, 0.05 eV at +2, 0.07 eV at +1 and 0.02 eV at −1.", "The search stops at a charge of +3, though the defect may have more electrons to lose. So a level may be missing where the Fermi level is low."], "on DD-RSH-CAM": ["Our DFT code then relaxed the perfect cell and four of the defect's structures in DD-RSH-CAM, on the same lattice but without dispersion forces. The perfect cell's atoms moved by up to 0.03 Å, which gained 0.07 eV, and the defect's structures were given the same moves beforehand. The valence-band top and the gap of 1.37 eV are DD-RSH-CAM's by our DFT code for the crystal's own cell, whose atoms were relaxed likewise, but on a k-mesh and with its symmetry kept. That widened the gap by 0.02 eV. DD-RSH-CAM's share of exact exchange falls from 100% at short range to 7% at long range, which is the inverse of the crystal's electronic permittivity, and is half way between at 0.4 Å.", "At each structure's end our DFT code searched for a lower electronic state, with the net spin free. The atoms were held in that search, so it can miss a state that is lower only once they have moved. For the states that count it found none more than 0.03 eV lower.", "With r²SCAN+rVV10, VASP also relaxed the states that are stable or nearly so in a larger supercell, of 120 atoms whose images lie 16.7 Å apart, and corrected them likewise. That changed their energies by −0.16 eV at +3, −0.10 eV at +2, −0.07 eV at +1 and +0.07 eV at −1. In that cell they and the perfect crystal were last relaxed with four k-points in place of one, which by itself changed their energies by up to 0.02 eV, except that a state with a trapped or a widely spread carrier kept one, and takes that change from a state without it. DD-RSH-CAM wasn't run in that cell, and its energies at those charges are given the same changes. Any other charge takes the change of the nearest one that was repeated, or of that one's earlier structure where the larger cell chose another.", "As the Fermi level rises through the gap, the defect's charge goes from +3 to +1, then −1. (+3/+1) lies 0.37 eV above the valence-band top and 1.00 eV below the conduction-band bottom. It takes more than one electron at once (negative U), and there the charge +2 lies 0.12 eV higher. (+1/−1) lies 0.70 eV above the valence-band top and 0.67 eV below the conduction-band bottom. It takes more than one electron at once (negative U), and there the charge 0 lies 0.67 eV higher by a hydrogen-like estimate.", "Counting from the valence-band top, the study from r²SCAN+rVV10's energies, in HSE06's gap of 1.4 eV, has (+3/+1) at 0.37 eV; (+1/−1) at 0.66 eV. That puts (+3/+1) 1.04 eV and (+1/−1) 0.75 eV below HSE06's conduction-band bottom.", "At a charge of −1, it has 3 Sb at 2.82 to 2.91 Å and 6 Se at 3.04 to 3.38 Å. At a charge of +1, it has 1 Sb at 2.56 Å and 1 Se at 3.12 Å, and one Se atom has moved 2.7 Å away from it, and two Se have formed a bond of 2.30 Å. At a charge of +3, it has 1 Sb at 2.54 Å and 1 Se at 2.96 Å, and one Se atom has moved 2.5 Å away from it, and two Se have formed a bond of 2.31 Å.", "The defect's own relaxation in DD-RSH-CAM gained 0.04 eV at +3, 0.03 eV at +2, 0.04 eV at +1 and 0.01 eV at −1.", "The search stops at a charge of +3, though the defect may have more electrons to lose. So a level may be missing where the Fermi level is low."]}, "run_times": ["HSE06 single point, with a search for lower states, in our DFT code (60 atoms): 387 s on 8 vCPUs (AMD EPYC).", "HSE06 relaxation, with a search for lower states, in our DFT code, 5 runs (60 to 61 atoms): 523 to 1,685 s each on 8 vCPUs (AMD EPYC, Intel Xeon).", "HSE06 band edges of the host in our DFT code, 2 runs (20 atoms): 50 to 68 s each on 16 vCPUs (Intel Xeon).", "HSE06 relaxation of the host's own cell in our DFT code (20 atoms): 90 s on 8 vCPUs (AMD EPYC).", "DD-RSH-CAM single point, with a search for lower states, in our DFT code (60 atoms): 959 s on 8 vCPUs (Intel Xeon).", "DD-RSH-CAM relaxation, with a search for lower states, in our DFT code, 5 runs (60 to 61 atoms): 740 to 3,673 s each on 8 vCPUs (Intel Xeon).", "DD-RSH-CAM band edges of the host in our DFT code, 2 runs (20 atoms): 86 to 98 s each on 16 vCPUs (AMD EPYC, Intel Xeon).", "DD-RSH-CAM relaxation of the host's own cell in our DFT code (20 atoms): 147 s on 8 vCPUs (AMD EPYC).", "HSE06 single point of a reference in our DFT code (2 atoms): 5 s on 8 vCPUs (AMD EPYC).", "r²SCAN+rVV10 single point, with a search for lower states, in our DFT code, 4 runs (60 to 61 atoms): 65 to 187 s each on 8 vCPUs (AMD EPYC, Intel Xeon).", "r²SCAN+rVV10 single point of a reference in our DFT code (2 atoms): 4 s on 8 vCPUs (AMD EPYC)."]}